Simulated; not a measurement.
{"formula": "Li2AgGe", "space_group": "R-3m", "property": "relaxed structure and formation energy", "method": {"name": "r²SCAN", "program": "dft", "known_error": "On alloys and other crystals with few anions or none in our tests, it missed measured formation enthalpies by 0.05 eV per atom and volumes by 1.5% on average. Its competing phases and elements may have used one too. Put on one zero, their energies agreed within 0.13 meV per atom in nine of ten, but about one magnetic run in fifty ended in another state."}, "notes": ["A learned potential took the relaxation's first steps, and DFT finished it. No distortion of lower symmetry was looked for, except any that an order of spins or orbitals brings, so the crystal may be unstable against one.", "The hull is built from a list of measured and predicted phases of these elements, in the same method. Most of those were relaxed by a learned potential and then loosely by DFT, which in a few left the potential's cell as it was.", "In our tests the cohesive energies of 22 transition metals missed by 0.4 eV per atom on average, and a compound carries its elements' errors in proportion.", "The states at the Fermi level are averaged over about 0.1 eV.", "A label such as Li1 counts that element's sites, in the structure's order.", "The formation energy is relative to bcc Li, fcc Ag and diamond Ge."], "structure": {"cell": {"a": 4.444, "c": 42.676}, "sites": [["Li", "6c", 0, 0, 0.0927], ["Li", "6c", 0, 0, 0.1542], ["Li", "6c", 0, 0, 0.3421], ["Li", "6c", 0, 0, 0.4034], ["Ag", "6c", 0, 0, 0.2805], ["Ag", "6c", 0, 0, 0.4649], ["Ge", "6c", 0, 0, 0.0297], ["Ge", "6c", 0, 0, 0.2166]], "relaxed_in": "r²SCAN", "before_relaxation": {"source": "a measured one from the Crystallography Open Database", "space_group": "R-3m", "cell": {"a": 4.442, "c": 42.71}, "sites": [["Li", "6c", 0, 0, 0.093], ["Li", "6c", 0, 0, 0.1549], ["Li", "6c", 0, 0, 0.3414], ["Li", "6c", 0, 0, 0.4039], ["Ag", "6c", 0, 0, 0.2804], ["Ag", "6c", 0, 0, 0.4653], ["Ge", "6c", 0, 0, 0.0296], ["Ge", "6c", 0, 0, 0.2168]]}}, "values": {"formation_energy_eV_per_atom": -0.323, "energy_above_hull_meV_per_atom": 0, "cohesive_energy_eV_per_atom": 2.8, "band_gap_eV": 0.0, "states_at_fermi_level_per_eV_per_atom": 0.14, "unenhanced_sommerfeld_coefficient_mJ_per_K2_per_mol_of_atoms": 0.33, "density_g_per_cm3": 5.31, "volume_Å3_per_atom": 15.21, "magnetic_order": "none", "dimensions_of_bonding": 3, "is_polar": false, "nearest_neighbours_Å": {"Ge–Ge": 2.53, "Li–Ag": 2.62, "Li–Li": 2.62, "Ag–Ge": 2.64}, "neighbours": {"Li1": "4 Li (1 at 2.62 and 3 at 2.74 Å), 4 Ge (1 at 2.69 and 3 at 2.76 Å) and 6 Ag (3 at 3.06 and 3 at 3.08 Å)", "Li2": "4 Li (1 at 2.62 and 3 at 2.78 Å), 4 Ge (1 at 2.66 and 3 at 3.02 Å) and 3 Ag at 2.74 Å", "Li3": "4 Li (1 at 2.62 and 3 at 2.67 Å), 1 Ag at 2.63 Å and 6 Ge (3 at 2.72 and 3 at 3.05 Å)", "Li4": "4 Li (1 at 2.62 and 3 at 2.74 Å), 4 Ag (1 at 2.62 and 3 at 2.67 Å) and 3 Ge at 3.09 Å [3 more Ge at 3.25 Å]", "Ag1": "7 Li (1 at 2.63, 3 at 2.67 and 3 at 3.08 Å) and 4 Ge (1 at 2.73 and 3 at 2.75 Å)", "Ag2": "7 Li (1 at 2.62, 3 at 2.74 and 3 at 3.06 Å), 3 Ge at 2.64 Å and 1 Ag at 2.99 Å", "Ge1": "1 Ge at 2.53 Å, 10 Li (4 at 2.69 to 2.72 and 6 at 3.05 to 3.09 Å) and 3 Ag at 2.75 Å", "Ge2": "4 Ag (3 at 2.64 and 1 at 2.73 Å) and 7 Li (1 at 2.66, 3 at 2.76 and 3 at 3.02 Å) [3 more Li at 3.25 Å]"}, "lowest_mixture_of_other_formulas": [{"formula": "Li5Ag2Ge2", "space_group": "P-3m1", "share_of_atoms": 0.562, "formation_energy_eV_per_atom": -0.32, "structure_is_by_analogy": true}, {"formula": "Li3Ag2Ge2", "space_group": "C2/m", "share_of_atoms": 0.438, "formation_energy_eV_per_atom": -0.26, "structure_is_from": "Alexandria"}], "energy_above_that_mixture_meV_per_atom": -30}, "measured": ["Measured at 150 K: a = 4.442 Å and c = 42.710 Å (Henze et al., Inorganic Chemistry, 2014; COD 4341947). The relaxed volume is the same. In the measured cell, the relaxed fractional coordinates put every atom within 0.03 Å of its measured place.", "Measured: volume 15.20 Å³/atom (150 K, diffraction)."], "notes_on_the_results": {"notes": ["Only estimates put some other structures of this formula higher, so one may still be lower. They rest partly on a stored DFT result in the DFT code's r²SCAN+rVV10, shifted by a fit to the scale of the DFT code's r²SCAN, and partly on a structure that a learned potential relaxed, and DFT didn't. The nearest are in space groups F-43m and Fm-3m, and are estimated to lie about 15 and 105 meV per atom higher.", "The relaxed crystal is itself among the listed phases, and the Materials Project or the COD lists a sample in its space group.", "No moments survive from a start with parallel spins."]}, "run_times": {"relaxation_and_ground_state": ["r²SCAN single point, 3 runs (16 atoms): from 11 s (128 k-points, light settings) to 17 s (49 k-points, spin-polarised) on 4 vCPUs (AMD EPYC), summing to 44 s.", "r²SCAN single point (16 atoms, 432 k-points): 8 s on 16 vCPUs (AMD EPYC).", "r²SCAN relaxation, 2 runs (16 atoms): 9 s (169 k-points, 5 steps) and 13 s (432 k-points, 4 steps) on 16 vCPUs (AMD EPYC).", "r²SCAN single point with band energies (16 atoms, 196 k-points, bands at 111 k-points): 10 s on 16 vCPUs (AMD EPYC).", "Together these used 14 vCPU-minutes."]}}